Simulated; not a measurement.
{"formula": "MnCo2Zn2", "space_group": "R-3m", "property": "orbital make-up of the electronic states", "method": {"name": "r²SCAN, with Löwdin's projections of the states", "program": "our DFT code", "known_error": "In our tests on 61 crystals, our DFT code and VASP agreed within 0.05 eV on a centre and 1 point on a share nine times in ten, but another choice of orbitals often changes a share by 10 to 60% of itself, and typically moves a centre by 0.1 eV, or by 0.3 for an early metal's d and 0.7 for a metal's p."}, "notes": ["Our DFT code projects the states on free atoms' orbitals, made orthogonal by Löwdin's method, and our own script averages over energy, so counts and shares are approximate.", "A shell's centre is the mean energy of the middle 80% of its filled states, over all its element's atoms, and its marks are the means around their 10% and 90% points. Its count includes its share of the bonds, so a formally empty shell has one too.", "In our tests against measurement (in arXiv:1505.05245 and arXiv:2007.11150), r²SCAN put the d states of Zn and Cd 1.6 to 3.2 eV too high.", "Energies are from the Fermi level, and states are counted down to −12 eV, or −17 for Zn 3d. A shell may have gaps between its marks, so its centre is a mean and needn't be a level. Weight in a distant band can pull a mark far out, and the centre too.", "Densities of states are of both spins, and are converged to about 5%, except beside narrow peaks and in dips. Those at the Fermi level are averaged over about 0.1 eV, so beside a steep edge they take in its tail.", "The rest of the states lies in shells that aren't named, such as most elements' outer s, or in no orbital, as between the atoms. Most metals' empty p shells aren't projected on, so their neighbours' counts and shares take in part of that weight.", "The remaining notes are on the crystal's structure and ground state.", "r²SCAN puts the magnetic metals Cr, Fe and Co too low in energy beside many of their compounds, so one that has been made can seem unstable, most of all where that element is among its competing phases.", "r²SCAN can give a metal moments that are too large, or that the real one lacks, and can choose the wrong order."], "values": {"filled_shells": {"Mn 3d": {"electrons_per_atom": 5.8, "centre_eV": -2.34, "lower_mark_eV": -4.3, "upper_mark_eV": -0.9}, "Co 3d": {"electrons_per_atom": 8.0, "centre_eV": -2.01, "lower_mark_eV": -3.9, "upper_mark_eV": -0.6}, "Zn 3d": {"electrons_per_atom": 10.0, "centre_eV": -7.42, "lower_mark_eV": -7.8, "upper_mark_eV": -6.8}}, "states_at_the_fermi_level_per_eV_per_atom": 0.48, "mean_states_per_eV_per_atom_in_ranges_from_the_fermi_level": {"−1.5 to 0 eV": 1.14, "−0.3 to 0 eV": 0.73, "0 to 0.3 eV": 0.43, "0 to 1.5 eV": 0.4}, "shares_at_the_fermi_level_percent": {"Co 3d": 57, "Mn 3d": 14, "Zn 3d": 1, "the rest": 27}, "states_at_the_fermi_level_per_eV_per_atom_of_its_element": {"Mn 3d": 0.33, "Co 3d": 0.69, "Zn 3d": 0.017}}, "structure": {"cell": {"a": 4.097, "c": 12.625}, "sites": [["Mn", "3a", 0, 0, 0], ["Co", "6c", 0, 0, 0.4041], ["Zn", "6c", 0, 0, 0.208]], "relaxed_in": "r²SCAN", "starting_structure": "a calculated one from the Alexandria database"}, "ground_state": {"method": "r²SCAN", "program": "our DFT code", "energy_above_hull_meV_per_atom": 52, "magnetic_order": "ferromagnetic"}, "notes_on_the_results": {"notes": ["Within 1.5 eV of the Fermi level the density of states, per eV and atom and averaged over about 0.1 eV, is highest (1.88) at −1.00 eV. Within 1.5 eV of the Fermi level it is lowest (0.24) at +0.55 eV."]}, "run_times": {"this_property": ["Our DFT code, r²SCAN single point with density of states (5 atoms, 10×10×10 k-mesh, 19×19×19 k-mesh for the density of states, spin-polarised): 26 s on 16 vCPUs (AMD EPYC)."]}}